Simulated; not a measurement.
{"formula": "AuSc4TeSe2", "space_group": "P2/m", "property": "electric field gradients and quadrupole couplings", "method": {"name": "r²SCAN", "program": "dft", "known_error": "These runs use's own PAW data, which differ from the ground state's."}, "notes": ["The gradients are for atoms at rest. Vzz is the tensor's principal value of largest size. A coupling is the size of eQVzz/h, for the isotope's tabulated quadrupole moment Q (Stone, IAEA, INDC(NDS)-0833, 2021). A site's number counts its element's sites in the structure's order.", "Spin–orbit coupling is left out, which can move the gradients at and beside Au and Te. In our tests it moved some heavy elements' by next to nothing, and Bi's in Bi₂Se₃ by over half."], "caution": "Some of these results are doubtful; see the notes after them.", "structure": {"cell": {"a": 6.827, "b": 3.855, "c": 7.035, "beta": 108.05}, "sites": [["Au", "1a", 0, 0, 0], ["Sc", "2m", 0.2282, 0, 0.7342], ["Sc", "2n", 0.2382, 0.5, 0.2534], ["Te", "1e", 0.5, 0.5, 0], ["Se", "1f", 0, 0.5, 0.5], ["Se", "1g", 0.5, 0, 0.5]], "relaxed_in": "r²SCAN", "starting_structure": "a calculated one from the Alexandria database"}, "values": {"sites": {"Au": {"Vzz_1e21_V_per_m2": -27.2, "asymmetry": 0.55, "Vzz_axis": "at 45° to its shortest bond (to Sc)", "isotope": "197Au", "quadrupole_coupling_size_MHz": 360, "highest_NQR_line_MHz": 189}, "Sc1": {"Vzz_1e21_V_per_m2": -1.33, "asymmetry": 0.57, "isotope": "45Sc", "quadrupole_coupling_size_MHz": 7.05, "highest_NQR_line_MHz": 1.46}, "Sc2": {"Vzz_1e21_V_per_m2": 0.59, "asymmetry": 0.08, "isotope": "45Sc", "quadrupole_coupling_size_MHz": 3.15, "highest_NQR_line_MHz": 0.675}, "Te": {"Vzz_1e21_V_per_m2": 4.48, "asymmetry": 0.4}, "Se1": {"Vzz_1e21_V_per_m2": 1.57, "asymmetry": 0.81}, "Se2": {"Vzz_1e21_V_per_m2": 2.47, "asymmetry": 0.48}}}, "ground_state": {"method": "r²SCAN", "program": "dft", "energy_above_hull_meV_per_atom": 80, "magnetic_order": "none"}, "notes_on_the_results": {"notes": ["By Löwdin's projections in the DFT code, Au's d orbitals hold 9.58 electrons, and dxy + dx²−y² − (dxz + dyz)/2 − dz² is +0.03, with z along the axis of Vzz. These counts move charge from anions to cations, so they compare only between sites with like neighbours, and to about 0.03 electron. A positive imbalance makes Vzz more positive, but uneven p orbitals, which aren't counted, often outweigh it.", "The gradient at Au is less sure than the known error says. Those of linear gold(I) were 11 to 38% too small, and those of square-planar gold(III) up to 1.9 mm/s off, most of all where the measured one is near zero.", "At Sc1, Sc2, Te, Se1 and Se2, a coarser mesh of k-points may change the gradient by up to a quarter, or by 0.04 × 10²¹ V/m² where it is small.", "Where the asymmetry is near 1, Vzz's sign and axis say little."]}, "run_times": {"this_property": ["r²SCAN single point with electric field gradients (8 atoms, 2,200 k-points): 2.7 min on 16 vCPUs (Intel Xeon).", "r²SCAN single point with electric field gradients on a coarser k-mesh as a check (8 atoms, 1,080 k-points): 2.5 min on 4 vCPUs (Intel Xeon).", "r²SCAN single point (8 atoms, 490 k-points): 15 s on 16 vCPUs (AMD EPYC).", "Together these used 58 vCPU-minutes."]}}